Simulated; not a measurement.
{"property": "formation energy and charge levels of a defect in a 2D semiconductor or insulator", "host": "monolayer PtSe₂ (1T)", "formula": "PtSe2", "defect": "an adatom of I", "symbol": "I_ad", "series": ["Adatoms on monolayer PtSe₂, with what is put in changing", "Monolayers with I as an adatom, with the host changing"], "method": "Plane-wave PAW DFT in our DFT code, on a free-standing monolayer that repeats only in its plane, with no symmetry and no vibrations. r²SCAN+rVV10 made 80 rough relaxations in a cell of 36 sites at one k-point, from different sites, remade bonds, random moves and net spins, and from the lowest neutral shapes among 120 relaxations in a learned potential. The search had no starts from the learned potential PET-MAD. In 3,051 other cases its starts gave a neutral form over 0.1 eV (4% of a typical gap) below the other first starts' in 1.0%, and such a form of another defect in 2.4%. That test covered only neutral states. r²SCAN+rVV10 relaxed the lowest few at each charge in the main cell of 75 sites at Γ, and HSE06, which has no dispersion here, relaxed the lowest few of those, and each charge's shape at the next. r²SCAN+rVV10 also tried HSE06's lowest. rev-vdW-DF2 relaxed only r²SCAN+rVV10's lowest, or failing that HSE06's. Each of these three functionals has its own lattice, which is held. Forces were brought under 0.025 eV/Å. The charges from −2 to +2 were tried. The screened hybrid is a single point on HSE06's structure. It is r²SCAN with a share of exact exchange that follows the sheet's calculated screening, from 6% at short range to 100% at long range. Spin–orbit coupling is only in the values that name it, which are single points with any moment along the normal. Each listed charge's lowest state in the main cell was tested by our DFT code's search for lower electronic states. A charged cell is corrected to a lone defect by our own form of the dielectric-slab correction (after Komsa and others, Phys. Rev. X 4, 031044), with r²SCAN+rVV10's static polarisabilities and the far atoms' potentials.", "lab_check_and_known_error": "This kind missed its lab check for levels, sites and ionisation energies, and passed it for the type of doping. The levels were measured by tunnelling in Mo and W dichalcogenides on substrates, while these sheets are free, and are themselves uncertain by 0.1 to 0.35 eV. With spin–orbit shifts added, HSE06's one-electron levels missed 21 measured depths by 0.30 eV on average (14% of the gap, against a mark of 10%), mostly by being shallower, and ordered 87% of clearly different pairs rightly. Its charge transition levels missed 12 by 0.29 eV (15%), the screened hybrid's by 0.27 (14%), and both ordered only 55% rightly. HSE06 had the measured type of doping in 24 of 26 cases, and the site, shape or spin in 10 of 14, some of them measured on thicker crystals, and two hosts' ionisation energies missed by 3% on average. Before doubtful measurements were set aside those were 25 of 29, 10 of 15 and, for three hosts, 6%. No formation energy was checked against a measurement. In r²SCAN+rVV10, and mostly in Mo and W dichalcogenides, a cell about twice as large moved formation energies and levels by 0.02 eV on average (under 1% of the mean energy or gap), though a shallow carrier's can move by 0.2. In that functional VASP repeated 49 formation energies to 0.02 eV on average (0.7% of their mean size), and 99 levels to under 0.01 eV (0.3% of the gap). In 59 cases from across this kind, a search with three times the starts found an HSE06 state that was over 0.1 eV lower (4% of a typical gap) at 10 of 195 charges, by up to 0.85 eV, though at none in a Mo or W dichalcogenide.", "definitions": "A defect counts as named while its guests stay near their sites and no other atom leaves its own by most of a bond. Other defects of the same atoms, such as swaps, weren't searched in full. Charge transition levels are thermodynamic, between the lowest shapes and spins found at each charge, and include the weakly screened energy of charging a sheet in vacuum. Of the band gaps, only the screened hybrid's and G₀W₀'s have that energy too, so a level just beyond another method's edge (a negative depth) can be inside a free sheet's gap. The screened hybrid's depths can be a few tenths of an eV too large, as its gap is mostly wider than G₀W₀'s and lacks spin–orbit coupling. A substrate or a dielectric would narrow the gap, and make donors and acceptors shallower. A carrier spreads over the cell if its mean weight on the outer half of the atoms is over 60% of that on all. A charge that is only such a carrier isn't counted, and a method that doesn't hold a charge has no value for its levels. A defect that is positive at mid-gap acts as a donor, and one that is negative as an acceptor, while a neutral one may still be a deep trap. There two charges are given where a level lies within 0.1 eV, and a neutral defect's spread carrier counts as given up. The screening length is 2π times the in-plane polarisability. One-electron levels are Kohn–Sham eigenvalues above that method's valence band, aligned by the far atoms with no charge correction. They're among the ten bands on either side of the last filled one, less those that spread over the cell. Without spin or spin–orbit coupling each holds two electrons. HSE06's solid reservoirs have r²SCAN+rVV10's cells, which are scaled to its own minimum unless they hold layers, chains or molecules. In a limit that is rich in one of the host's elements, the monolayer sets the other's, and no further compound is considered. A method in which the monolayer is unstable against its elements has no such limits. Heights count from the bent sheet, and nearest atoms are in Å from the defect's middle, with z along the normal. Moments are Hirshfeld's. A small v is a vacancy.", "notes": ["HSE06 suits metals poorly, so its formation energies that rest on metallic Pt are less sure, though the levels don't rest on that. In HSE06, r²SCAN+rVV10 and rev-vdW-DF2 that metal has a cohesion of about 4.9, 6.1 and 5.9 eV an atom.", "At the charge +2, r²SCAN+rVV10 didn't hold a further hole at the defect.", "At the charge -2, r²SCAN+rVV10 didn't hold a further electron at the defect."], "host_values": {"lattice_constants_Å": {"HSE06": [3.692], "r²SCAN+rVV10": [3.684], "rev-vdW-DF2": [3.719]}, "bonds_in_HSE06_Å": {"Pt–Se": [2.5]}, "band_gap_eV": {"HSE06": 1.98, "screened hybrid": 2.47, "r²SCAN+rVV10": 1.57, "rev-vdW-DF2": 1.3, "r²SCAN+rVV10 with spin–orbit coupling": 1.4, "G₀W₀ from r²SCAN, on HSE06's structure": 2.35}, "valence_band_from_the_vacuum_eV": {"HSE06": -6.13, "screened hybrid": -6.44, "r²SCAN+rVV10": -5.95, "rev-vdW-DF2": -5.86, "r²SCAN+rVV10 with spin–orbit coupling": -5.75}, "static_screening_length_in_r²SCAN+rVV10_Å": 45.9, "formation_energy_eV_per_formula_unit": {"HSE06": -1.55, "r²SCAN+rVV10": -1.06, "rev-vdW-DF2": -0.88}}, "formation_energy_when_neutral_eV": {"from solid I (Cmce)": {"HSE06": 0.6, "r²SCAN+rVV10": 0.58, "rev-vdW-DF2": 0.51}}, "energy_released_as_the_free_neutral_atom_joins_the_sheet_eV": {"HSE06": 0.54, "r²SCAN+rVV10": 0.87, "rev-vdW-DF2": 1.0}, "charge_with_the_Fermi_level_at_mid_gap": {"HSE06": "0", "screened hybrid": "0", "r²SCAN+rVV10": "0", "rev-vdW-DF2": "0"}, "charges_stable_within_the_gap": {"HSE06": [1, 0, -1], "screened hybrid": [1, 0, -1]}, "charge_transition_levels": [{"transition": "(+1/0)", "from_the_vacuum_eV": {"HSE06": -5.56, "screened hybrid": -5.64, "r²SCAN+rVV10": -5.63, "rev-vdW-DF2": -5.65, "r²SCAN+rVV10 with spin–orbit coupling": -5.64}, "above_the_valence_band_eV": {"HSE06": 0.57, "screened hybrid": 0.8, "r²SCAN+rVV10": 0.32, "rev-vdW-DF2": 0.22, "r²SCAN+rVV10 with spin–orbit coupling": 0.11}, "below_the_conduction_band_eV": {"HSE06": 1.41, "screened hybrid": 1.67, "r²SCAN+rVV10": 1.26, "rev-vdW-DF2": 1.09, "r²SCAN+rVV10 with spin–orbit coupling": 1.28}}, {"transition": "(0/-1)", "from_the_vacuum_eV": {"HSE06": -4.84, "screened hybrid": -4.88, "r²SCAN+rVV10": -4.91, "rev-vdW-DF2": -5.01, "r²SCAN+rVV10 with spin–orbit coupling": -4.88}, "above_the_valence_band_eV": {"HSE06": 1.3, "screened hybrid": 1.56, "r²SCAN+rVV10": 1.04, "rev-vdW-DF2": 0.85, "r²SCAN+rVV10 with spin–orbit coupling": 0.87}, "below_the_conduction_band_eV": {"HSE06": 0.68, "screened hybrid": 0.91, "r²SCAN+rVV10": 0.53, "rev-vdW-DF2": 0.45, "r²SCAN+rVV10 with spin–orbit coupling": 0.53}}], "agreement_of_the_methods": "HSE06, r²SCAN+rVV10 and rev-vdW-DF2 agree on the sign of the formation energy from the elements, and span 0.09 eV, or 15% of the largest. HSE06, screened hybrid, r²SCAN+rVV10 and rev-vdW-DF2 agree on its charge at mid-gap. From the vacuum, the 4 functionals' (+1/0) levels span 0.09 eV, or 5% of HSE06's gap. From the vacuum, the 4 functionals' (0/-1) levels span 0.17 eV, or 9% of HSE06's gap.", "states": [{"charge": 1, "method": "HSE06", "net_spin_μB": 0, "structure": "One I lies 2.43 Å beyond the sheet's outer plane of atoms, in line with a site of Se along the normal, with 1 Se at 2.53 Å.", "Bader_charges_e": ["I +0.07"], "one_electron_levels_in_the_gap_eV": {"HSE06": ["1.31: empty, 50% on Se, 28% on Pt, 22% on I"], "r²SCAN+rVV10 with spin–orbit coupling": ["0.71 (×2): empty"]}, "charge_correction_eV": 0.81, "nearest_atoms": ["I 0.00 0.00 3.76", "Se 0.00 0.00 1.23", "Pt 0.00 -2.18 0.06", "Pt -1.89 1.09 0.06", "Pt 1.89 1.09 0.06"]}, {"charge": 0, "method": "HSE06", "net_spin_μB": 1, "structure": "One I lies 2.61 Å beyond the sheet's outer plane of atoms, leaning from its nearest atom, with 1 Se at 2.82 Å.", "largest_moments_μB": ["I 0.46", "Se 0.14", "Se 0.11", "Pt 0.10"], "Bader_charges_e": ["I -0.20"], "one_electron_levels_in_the_gap_eV": {"HSE06": ["0.42: up, filled, 55% on Se, 28% on I, 17% on Pt", "1.35: down, empty, 44% on Se, 34% on I, 23% on Pt"], "r²SCAN+rVV10 with spin–orbit coupling": ["0.25: filled", "0.75: empty"]}, "nearest_atoms": ["I 0.00 0.00 3.94", "Se 0.00 -1.06 1.33", "Se -1.86 2.14 1.33", "Se 1.87 2.14 1.33", "Pt -1.85 0.01 0.05", "Pt 1.86 0.01 0.05"]}, {"charge": -1, "method": "HSE06", "net_spin_μB": 0, "structure": "One I lies 2.52 Å beyond the sheet's outer plane of atoms, in line with a site of Se on the sheet's far side along the normal, with 3 Se at 3.29 Å.", "Bader_charges_e": ["I -0.51"], "one_electron_levels_in_the_gap_eV": {"HSE06": ["0.36 (×2): filled, 60% on I, 32% on Se, 9% on Pt", "0.51: filled, 44% on Se, 40% on I, 16% on Pt"], "r²SCAN+rVV10 with spin–orbit coupling": ["0.37 (×4): filled"]}, "charge_correction_eV": 0.94, "nearest_atoms": ["I 0.00 0.00 3.87", "Se 1.85 1.08 1.38", "Se -0.02 -2.16 1.38", "Se -1.88 1.08 1.38", "Pt 1.83 -1.06 0.08", "Pt -0.02 2.13 0.08", "Pt -1.86 -1.06 0.08"]}], "run_times": ["r²SCAN+rVV10 single point in our DFT code (36 atoms): 16 s on 4 vCPUs (AMD EPYC).", "r²SCAN+rVV10 rough relaxations of the search, up to eight in turn, in our DFT code, 17 runs (37 atoms): 73 to 6,499 s each on 4 vCPUs (AMD EPYC 9755).", "relaxations with a learned potential, and not DFT (37 atoms): 8 s on one shared H100.", "r²SCAN+rVV10 single point in our DFT code, 5 runs (75 to 76 atoms): 33 to 144 s each on 16 vCPUs (AMD EPYC, AMD EPYC 9755).", "r²SCAN+rVV10 relaxation in our DFT code, 10 runs (76 atoms): 100 to 3,847 s each on 16 vCPUs (AMD EPYC 9755, Intel Xeon 6975P-C).", "HSE06 single point in our DFT code (75 atoms): 15 s on one H200.", "HSE06 relaxation in our DFT code, 7 runs (76 atoms): 13 to 31 s each on one H100.", "HSE06 search for a lower electronic state in our DFT code, 3 runs (76 atoms): 35 to 36 s each on one H100.", "r²SCAN+rVV10 search for a lower electronic state in our DFT code, 3 runs (76 atoms): 281 to 475 s each on 16 vCPUs (AMD EPYC 9755).", "screened hybrid single point in our DFT code (75 atoms): 23 s on one H200.", "screened hybrid single point with a search for a lower electronic state in our DFT code, 3 runs (76 atoms): 38 to 79 s each on one H100.", "rev-vdW-DF2 single point in our DFT code (75 atoms): 21 s on 16 vCPUs (AMD EPYC).", "rev-vdW-DF2 relaxation with a search for a lower electronic state in our DFT code, 3 runs (76 atoms): 83 to 279 s each on 16 vCPUs (AMD EPYC 9755).", "r²SCAN+rVV10 spin–orbit single point in our DFT code (75 atoms): 12 s on one H100.", "r²SCAN+rVV10 spin–orbit single point with a search for a lower electronic state in our DFT code, 3 runs (76 atoms): 20 to 29 s each on one H100."]}